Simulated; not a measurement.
{"formula": "BaCe2NiS5", "space_group": "I4/mcm", "property": "refractive index and optical absorption", "method": {"name": "r²SCAN by independent particles, moved to HSE06's gap, without excitons, local fields, phonons or spin–orbit coupling", "program": "dft", "known_error": "We have no test on magnets, and in our tests on 54 other crystals with direct gaps over 1.2 eV, it missed the refractive index measured below the gap by 3% on average."}, "notes": ["Spin–orbit coupling, which is left out, splits a partly filled f shell, and may change the gap and this spectrum markedly.", "HSE06 can open a false gap in a magnetic chalcogenide, pnictide or intermetallic compound of V, Cr, Fe, Co or Ni that is really a metal, or make a real gap far too wide: in one of our tests three times the measured one.", "The onsets share the error of HSE06's gap. In our tests on 44 magnetic insulators of 3d metals, HSE06 missed the measured gap, mostly an edge of absorption, by 0.7 eV on average, and was usually too wide.", "The remaining notes are on the crystal's structure and ground state.", "r²SCAN leaves the 4f electron of trivalent Ce at the Fermi level, which can make an insulator a metal. A partly filled 4f shell has several states in r²SCAN, and a calculation can end in one that is up to 0.1 eV per atom above the lowest.", "Beside the open 4f shell of trivalent Ce, Eu or Yb, the gap in r²SCAN usually opens at the 4f levels, and was 4 to 8 times too narrow in our tests on five oxides.", "r²SCAN can choose the wrong magnetic order, or give one to a crystal that really has none."], "caution": "Some of these results are doubtful; see the notes after them.", "structure": {"cell": {"a": 7.855, "c": 13.516}, "sites": [["Ba", "4a", 0, 0, 0.25], ["Ce", "8h", 0.1624, 0.6624, 0], ["Ni", "4b", 0, 0.5, 0.25], ["S", "4c", 0, 0, 0], ["S", "16l", 0.1455, 0.6455, 0.3645]], "relaxed_in": "r²SCAN", "starting_structure": "a calculated one from the Alexandria database"}, "values": {"refractive_index_at_long_wavelengths": 2.64, "electronic_permittivity": 6.96, "refractive_index_at_589_nm": 3.36, "refractive_index_at_589_nm_by_polarisation": {"across c": 3.0, "along c": 3.98}, "birefringence_at_long_wavelengths": 0.242, "birefringence_at_589_nm": 1.033, "abbe_number": null, "onset_of_direct_absorption_at_1_per_μm_eV": 2.24, "onset_above_band_gap_eV": 0.11, "onset_of_direct_absorption_at_10_per_μm_eV": 2.24, "direct_absorption_at_589_nm_per_μm": 0, "efficiency_of_an_ideal_solar_cell_0.5_μm_thick_by_direct_absorption_percent": 12.8}, "ground_state": {"method": "r²SCAN", "program": "dft", "energy_above_hull_meV_per_atom": 9, "magnetic_order": "antiferromagnetic"}, "notes_on_the_results": {"notes": ["Every transition is moved up by 2.07 eV, which makes the least direct gap 2.24 eV, as in HSE06. The band gap in HSE06 is 2.13 eV, and without phonons nothing is absorbed between the two.", "The transition across r²SCAN's least direct gap is weak: its Kane energy 2|p|²/m is 0.01 eV, as a mean over polarisations (0.00 across c and 0.03 along c). That is summed over the 2 transitions within about 0.03 eV of the lowest. The first transition at that point whose mean Kane energy is 1 eV or more lies 3.05 eV higher. But absorption is strong just above that gap, so the transition across the least direct gap doesn't describe the edge.", "Up to 9 eV, the mean ε₂, smoothed by 0.1 eV, has peaks of 9.4 at 2.3 eV, 3.0 at 3.6 eV, 5.1 at 5.1 eV and 8.8 at 7.7 eV.", "The mean index doesn't rise from 656 nm to 486, where it is 3.01 and 1.55, so it has no Abbe number.", "Sunlight (AM1.5G) offers 11.8 mA/cm² above the band gap of 2.13 eV, of which a film 500 nm thick on a mirror, with no reflection at its front, absorbs 7.6 by direct transitions. With only the radiative loss of a perfect absorber with that gap, a film's efficiency would be 12.8%. That is as uncertain as the absorption near the edge.", "The shift exceeds the gap that it corrects, so the strength of the absorption near the edge is uncertain. Where that absorption is strong, the index is uncertain too, even at long wavelengths. In a magnet one shift for all transitions is crude, and those within an ion's own shell, which colour many such crystals, are missing. Its magnetic order, with its orbitals, has less symmetry than the given structure, and so adds to any difference between polarisations. Domains, or warmth, would average that part out. r²SCAN misplaces the f levels of Ce, so the transitions from or to them are unreliable.", "The order of its spins splits polarisations that the given structure makes alike, so the spread of the onsets is unsure, and the birefringence may owe something to that order.", "The remaining notes are on the crystal's structure and ground state.", "In its magnetic order, a distortion strains the crystal by up to 0.6% and shifts atoms by up to 0.07 Å, which is averaged out in the structure that is given."]}, "run_times": {"this_property": ["HSE06 single point with band energies, 2 runs (36 atoms, 8 k-points, bands at 7 k-points, spin-polarised): 48 min to 2.7 h each on 32 vCPUs (Intel Xeon).", "PBEsol+U single point, with its SCF unconverged (36 atoms, 4 k-points, spin-polarised): 18 min on 4 vCPUs (Intel Xeon).", "PBEsol+U single point, with its SCF unconverged (36 atoms, 4 k-points, spin-polarised): 15 min on 16 vCPUs (Intel Xeon).", "PBEsol+U single point, 2 runs (36 atoms, 4 k-points, spin-polarised): 11 to 24 min each on 16 vCPUs (Intel Xeon).", "PBEsol+U single point, 2 runs (36 atoms, 4 k-points, spin-polarised): 2.0 min each on 4 vCPUs (Intel Xeon).", "PBEsol+U search for the lowest filling of the orbitals (36 atoms, 4 k-points, spin-polarised, light settings): 13 min on 16 vCPUs (AMD EPYC).", "r²SCAN single point with independent-particle optics, with its SCF unconverged, 4 runs (36 atoms, 128 k-points, spin-polarised): from 17 min (1 k-point for the optics, 180 empty bands) to 57 min (290 empty bands) on 16 vCPUs, summing to 2.1 h.", "r²SCAN single point with independent-particle optics, 2 runs (36 atoms, 128 k-points, spin-polarised): 84 min (1 k-point for the optics, 180 empty bands) and 3.2 h (290 empty bands, k·p interpolation between the k-points) on 32 vCPUs (Intel Xeon).", "Together these used 309 vCPU-hours."]}}